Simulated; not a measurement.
{"formula": "CsIrCl6", "space_group": "R-3m", "property": "magnetic ground state among collinear orders", "method": {"name": "r²SCAN+rVV10", "program": "dft", "known_error": "On oxides and halides that come out as metals without a U in our tests, it told rightly whether a magnet has a net moment or is an antiferromagnet in 25 of 44, and gave moments to 32 of 38 that have no magnetic order. Its competing phases and elements may have used any of our builds. Put on one zero, their energies agreed within 0.13 meV per atom in nine of ten, but about one magnetic run in fifty ended in another state."}, "notes": ["The moments are spins alone, and a site's is that within a sphere whose radius is about 0.4 of its atom's shortest bond. That holds only a third to three quarters of a 4d or 5d ion's spin.", "The values with spin–orbit coupling rest on a further run, with no atom moved and the spins started along c. All the others leave it out.", "Without a U, r²SCAN+rVV10 can turn an insulating oxide or halide with moments into a metal.", "The magnetic orders were compared without spin–orbit coupling, which is strong on Ir, and can change which is lowest.", "r²SCAN+rVV10 can give a metal moments that are too large, or that the real one lacks, and can choose the wrong order."], "caution": "Some of these results are doubtful; see the notes after them.", "values": {"magnetic_order": "ferromagnetic", "kind_of_order_is_decided_in_this_method": true, "net_moment_μB_per_formula_unit": 2.0, "magnetisation_T": 0.1, "site_moments_μB": {"Ir": 0.9, "Cl": 0.11}, "spin_polarisation_at_fermi_level_percent": -100, "whole_band_gap_of_the_insulating_spin_eV": 2.69, "with_spin_orbit": {"sizes_of_spin_moments_μB": {"Ir": 0.76}, "net_spin_moment_μB_per_formula_unit": 1.68}, "without_it_on_the_same_k_points": {"sizes_of_spin_moments_μB": {"Ir": 0.9}, "net_spin_moment_μB_per_formula_unit": 2.0}, "list_of_orders": [{"order": "parallel spins", "energy_meV_per_magnetic_atom": 0}, {"order": "spins opposed in none of the Ir–Ir pairs at 6.66 Å and all at 7.12 Å", "energy_meV_per_magnetic_atom": 12.6}, {"order": "spins opposed in 1/3 of the Ir–Ir pairs at 6.66 Å and 1/6 at 7.12 Å", "energy_meV_per_magnetic_atom": 18.8}, {"order": "spins opposed in 2/3 of the Ir–Ir pairs at 6.66 Å and 1/3 at 7.12 Å", "energy_meV_per_magnetic_atom": 33}]}, "structure": {"cell": {"a": 6.66, "c": 17.992}, "sites": [["Cs", "3a", 0, 0, 0], ["Ir", "3b", 0, 0, 0.5], ["Cl", "18h", 0.1632, 0.8368, 0.4267]], "relaxed_in": "r²SCAN+rVV10", "starting_structure": "a calculated one from the Open Quantum Materials Database"}, "ground_state": {"method": "r²SCAN+rVV10", "program": "dft", "energy_above_hull_meV_per_atom": 41}, "notes_on_the_results": {"notes": ["By their coarse meshes of k-points, the list's energies can be several meV off.", "The polarisation is averaged over about 0.1 eV, and is negative since it favours the minority spin.", "This is the lowest state found from eight collinear starts. The list's distances and energies, per Ir, are from rougher runs with fewer k-points, on the structure relaxed from parallel spins. With the full k-points, and relaxed only where that promised a gain, the best other state lies 12.6 meV per Ir higher. The list leaves out further states, from +41 up.", "The Ir ions lie on a symmetry axis and, by a rough count from the net moment, may have their d level partly filled. Uniform strains that split it led to no clearly lower state, but no run started from a Jahn–Teller distortion that alternates from ion to ion. So r²SCAN+rVV10 could have missed a gap that needs such a distortion, or an order of the orbitals or charges.", "It is a half-metal, with its gap in the majority spin.", "Spin–orbit coupling takes the ground state's density of states at the Fermi level from 0.51 to 0.36 per eV per atom.", "By the formula's charges, its Ir has four 5d electrons, and in an octahedron spin–orbit coupling usually leaves such an ion with no moment (J = 0). So the real crystal may well have no moments on Ir, and no order of them. In our tests K₂OsBr₆ and Ba₂YIrO₆ kept their moments even with the coupling, though both are really non-magnetic (Warzanowski et al., doi:10.1103/PhysRevB.108.125120, 2023; and Hammerath et al., arXiv:1707.06027, 2017)."]}}